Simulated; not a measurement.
{"formula": "HfTiN2", "space_group": "I4_1/amd", "property": "electron–phonon coupling and superconductivity", "method": {"name": "Harmonic phonons and their coupling to the electrons by linear response in PBEsol, with spin–orbit coupling, and then the isotropic Eliashberg equations, with an assumed μ* of 0.13, the conventional value (arXiv:cond-mat/9604124), which we take at the phonons' root mean square energy", "program": "dft", "known_error": "In our tests on 11 heavy superconductors it gave 0.4 to 3.4 times the measured transition temperatures, and typically 0.8 times."}, "notes": ["The mesh of phonons stands for a supercell 12 Å wide. The electrons' smearing of 0.4 eV, with which the phonons were calculated, can hide a weak charge-density wave. For the sums over the Fermi surface, the phonons and their coupling were interpolated onto a much denser mesh.", "Our own script gets the gap at 0 K, which is Δ and not 2Δ, from the isotropic transition by Mitrović's fit, the coherence length from that gap, and the penetration depth from λ and the plasma energy, as means over directions for a crystal without defects.", "It's in PBEsol since we don't run r²SCAN's linear response with spin–orbit coupling."], "caution": "Some of these results are doubtful; see the notes after them.", "structure": {"origin_choice": 2, "cell": {"a": 4.407, "c": 8.779}, "sites": [["Hf", "4a", 0, 0.75, 0.125], ["Ti", "4b", 0, 0.25, 0.375], ["N", "8e", 0, 0.25, 0.1267]], "relaxed_in": "r²SCAN", "starting_structure": "a calculated one from the Alexandria database"}, "values": {"electron_phonon_coupling_lambda": 0.83, "lambda_by_the_element_that_moves": {"Hf": 0.3, "Ti": 0.34, "N": 0.19}, "three_lowest_branches_share_of_lambda_percent": 18, "most_strongly_coupled_share_of_the_zone_that_gives_half_of_lambda_percent": 38, "superconducting_temperature_K": 12, "superconducting_temperature_at_other_mu_star_K": {"0.10": 15, "0.16": 9.1}, "superconducting_temperature_anisotropic_K": 12, "superconducting_temperature_by_mcmillans_formula_K": 13, "superconducting_temperature_by_allen_and_dynes_formula_K": 13, "superconducting_gap_meV": 1.9, "gap_spread_percent": 38, "london_penetration_depth_nm": 36, "coherence_length_nm": 46, "sommerfeld_coefficient_with_phonon_enhancement_mJ_per_K2_per_mol_of_formula_units": 6.6, "states_of_both_spins_at_fermi_level_per_eV_per_atom": 0.38, "plasma_energy_eV": 7.5, "root_mean_square_fermi_speed_1e6_m_per_s": 0.76, "coupling_weighted_logarithmic_mean_phonon_energy_meV": 27, "coupling_weighted_root_mean_square_phonon_energy_meV": 36, "lambda_times_mean_square_phonon_energy_meV2": 1100, "phonon_energy_below_which_half_of_lambda_lies_meV": 24, "highest_phonon_energy_meV": 79}, "ground_state": {"method": "r²SCAN", "program": "dft", "energy_above_hull_meV_per_atom": 39, "magnetic_order": "none"}, "notes_on_the_results": {"notes": ["The values aren't for the structure given, but for the one to which it relaxes again in PBEsol without spin–orbit coupling, where its volume is 1.9% smaller.", "The anisotropic transition temperature is from equations that let the gap vary over the Fermi surface, and follow the density of states away from the Fermi level. At a quarter of that temperature, the middle 90% of the states at the Fermi level have gaps of 1.48 to 2.19 meV, a spread of 38% of their mean.", "With an eighth of the points on the mesh for the Fermi surface, λ comes out 2% lower, and the transition 0.4 K lower. The full mesh's density of states is within 3% of the converged one. The phonons' own mesh wasn't refined. At q = (0.5, 0, 0.5) in the reciprocal axes of the cell that is given, where a distortion would double the primitive cell, the phonons are merely interpolated, so an instability there could be missed."]}, "run_times": {"this_property": ["PBEsol single point, 2 runs (8 atoms): 5 s (5×5×5 k-mesh) and 8 s (1,024 k-points) on 4 vCPUs (Intel Xeon).", "PBEsol relaxation (8 atoms, 432 k-points, 5 steps): 10 s on 4 vCPUs (Intel Xeon).", "PBEsol+SOC DFPT electron–phonon coupling with its ground state, Boltzmann resistivity and Eliashberg equations (8 atoms, 432 k-points, 16-point q-mesh, 8,192-point fine k- and q-mesh): 7.5 h on 60 vCPUs (Intel Xeon).", "Together these used 452 vCPU-hours."]}}